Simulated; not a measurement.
{"formula": "Li2NpSnSe4", "space_group": "P2/m", "property": "relaxed structure and formation energy", "method": {"name": "r²SCAN", "program": "dft", "known_error": "On compounds of Pa to Cm in our tests, with or without rVV10, it missed over 50 measured formation enthalpies by 0.07 to 0.08 eV per atom and 147 volumes by 2.2% on average."}, "notes": ["A learned potential took the relaxation's first steps, and DFT finished it. No distortion of lower symmetry was looked for, except any that an order of spins or orbitals brings, so the crystal may be unstable against one.", "The values with spin–orbit coupling rest on a further run, with no atom moved and the spins started along c. All the others leave it out. With Pa to Cm we haven't tested the coupling's effect on the formation energy against measurement, and it can differ much between functionals and between programs.", "The hull is built from a list of measured and predicted phases of these elements, in the same method. Most of those were relaxed by a learned potential and then loosely by DFT, which in a few left the potential's cell as it was.", "In our tests the cohesive energies of Th to Cm missed by up to 1 eV per atom.", "A label such as Li1 counts that element's sites, in the structure's order.", "The formation energy is relative to bcc Li, α-Np, grey Sn and trigonal Se.", "Our list of phases has no other structure of this formula, so none was compared.", "A partly filled 5f shell has several states in r²SCAN, and a calculation can end in one that is up to 0.1 eV per atom above the lowest, with another gap and another ranking of the magnetic orders.", "The moments on neptunium are the spins alone, without the orbital moment, which opposes the spin and is usually as large or larger. The real moments on neptunium, and their order, may be quite different, or they may vanish.", "Neptunium has no stable isotope, so this crystal is radioactive.", "r²SCAN can choose the wrong magnetic order, or give one to a crystal that really has none."], "structure": {"cell": {"a": 6.828, "b": 4.127, "c": 7.324, "beta": 110.44}, "sites": [["Li", "1a", 0, 0, 0], ["Li", "1f", 0, 0.5, 0.5], ["Np", "1e", 0.5, 0.5, 0], ["Sn", "1g", 0.5, 0, 0.5], ["Se", "2m", 0.2477, 0, 0.7551], ["Se", "2n", 0.2492, 0.5, 0.2306]], "relaxed_in": "r²SCAN", "before_relaxation": {"source": "a calculated one from the Alexandria database", "space_group": "P2/m", "cell": {"a": 6.832, "b": 4.107, "c": 7.325, "beta": 110.68}, "sites": [["Li", "1a", 0, 0, 0], ["Li", "1f", 0, 0.5, 0.5], ["Np", "1e", 0.5, 0.5, 0], ["Sn", "1g", 0.5, 0, 0.5], ["Se", "2m", 0.2463, 0, 0.7548], ["Se", "2n", 0.2452, 0.5, 0.2288]]}}, "values": {"formation_energy_eV_per_atom": -1.253, "energy_above_hull_meV_per_atom": 47, "cohesive_energy_eV_per_atom": 3.86, "band_gap_eV": 0.07, "gap_is_direct": false, "least_direct_gap_eV": 0.28, "density_g_per_cm3": 5.89, "volume_Å3_per_atom": 24.18, "magnetic_order": "antiferromagnetic", "kind_of_order_is_decided_in_this_method": true, "net_moment_μB_per_formula_unit": 0.0, "formation_energy_with_spin_orbit_eV_per_atom": -1.244, "band_gap_with_spin_orbit_eV": 0.06, "dimensions_of_bonding": 3, "is_polar": false, "nearest_neighbours_Å": {"Np–Se": 2.79, "Li–Se": 2.83, "Sn–Se": 2.95}, "neighbours": {"Li1": "6 Se (4 at 2.83 and 2 at 2.86 Å) [LiSe₆ octahedron, angles 86 to 94°]", "Li2": "6 Se (4 at 2.90 and 2 at 3.02 Å) [LiSe₆ octahedron, angles 85 to 95°]", "Np": "6 Se (2 at 2.79 and 4 at 2.88 Å) [NpSe₆ octahedron]", "Sn": "6 Se at 2.95 Å [SnSe₆ octahedron, angles 85 to 95°]", "Se1": "3 Li (1 at 2.86 and 2 at 2.90 Å), 2 Np at 2.88 Å and 1 Sn at 2.95 Å", "Se2": "1 Np at 2.79 Å, 3 Li (2 at 2.83 and 1 at 3.02 Å) and 2 Sn at 2.95 Å"}, "shortest_distances_of_other_pairs_Å": {"Li–Np": 3.99, "Li–Sn": 3.99}, "lowest_mixture_of_other_formulas": [{"formula": "Li4SnSe4", "space_group": "Pnma", "share_of_atoms": 0.562, "formation_energy_eV_per_atom": -1.119, "structure_is_from": "the Materials Project"}, {"formula": "Np2Se3", "space_group": "Pnma", "share_of_atoms": 0.312, "formation_energy_eV_per_atom": -1.964, "structure_is_by_analogy": true}, {"formula": "SnSe", "space_group": "Pnma", "share_of_atoms": 0.125, "formation_energy_eV_per_atom": -0.455, "structure_is_from": "the Materials Project"}], "energy_above_that_mixture_meV_per_atom": 47}, "notes_on_the_results": {"notes": ["Through its 6 Se, Li1 shares edges with 6 Li, 4 Np and 2 Sn, and corners with 6 Sn. Through its 6 Se, Li2 shares edges with 6 Li, 2 Np and 4 Sn, and corners with 6 Np. Through its 6 Se, Np shares edges with 6 Li, 2 Np and 4 Sn, and corners with 6 Li. Through its 6 Se, Sn shares edges with 6 Li, 4 Np and 2 Sn, and corners with 6 Li.", "Its gap is called direct or indirect in the zone of the magnetic cell, which is twice as large as the crystal's primitive cell and folds its bands. r²SCAN puts the filled 5f levels of neptunium too high and the empty ones too low, so the real gap may be much wider than r²SCAN's.", "Spin–orbit coupling changes the gap by at most a third, and on average narrows the direct gaps by under a third of the least one, so the bands are taken not to be inverted by it."]}, "run_times": {"relaxation_and_ground_state": ["The learned potential PET-OMat, first guess at the structure, which DFT may not use (8 atoms): 10 s on 4 vCPUs (Intel Xeon).", "r²SCAN single point, 3 runs (8 atoms, spin-polarised): from 75 s (54 k-points) to 4.3 min (168 k-points, light settings) on 4 vCPUs (Intel Xeon), summing to 7.9 min.", "r²SCAN single point, 16 runs (spin-polarised): from 27 s (8 atoms, 200 k-points, light settings) to 6.0 min (16 atoms, 240 k-points) on 16 vCPUs, summing to 42 min.", "r²SCAN relaxation, 3 runs (spin-polarised): from 3.1 min to 8.7 min (both of those: 16 atoms, 96 k-points, 4 steps) on 16 vCPUs (Intel Xeon), summing to 16 min.", "r²SCAN single point with band energies, 5 runs (16 atoms, spin-polarised): from 23 s (36 k-points, bands at 16 k-points) to 5.8 min (96 k-points, bands at 111 k-points) on 16 vCPUs, summing to 18 min.", "r²SCAN+SOC single point with band energies, 2 runs (16 atoms, 36 k-points): 19 min (bands at 16 k-points) and 41 min (with a search for the band edges over many further k-points) on 16 vCPUs (Intel Xeon).", "Together these used 37 vCPU-hours."]}}